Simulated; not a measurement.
{"formula": "Sr5Ru2N7", "space_group": "P-1", "property": "magnetic ordering temperature, exchange couplings and magnons", "method": {"name": "r²SCAN linear response, with a classical Monte Carlo", "program": "The DFT code and UppASD 6.0.2", "known_error": "On insulators it came within a fifth of the measured ordering temperature for 10 of 16 in our first test, but within a quarter for only 3 of 11 in a second, where it gave 0.5 to 5 times the measured one."}, "notes": ["These values belong to the calculated collinear order, which may well not be the real one, and another order would have others.", "The spins are turned slightly, with all the electrons free to relax, and the energy is mapped on E = −Σ J e·e over pairs of unit vectors, so a positive J favours parallel spins.", "The response is on a k-mesh of 30 points, with 572 empty bands and a smearing of 0.05 eV.", "Moments on 4d and 5d elements, here Ru, often shrink when they're turned far, which this model leaves out. Of the insulators on which we first tested this response against measurement, only one had such spins.", "The model leaves out anisotropy, which can hold a collinear order against a small gain.", "The Curie–Weiss temperature is much rougher than an ordering temperature, and can have the wrong sign where couplings compete.", "A coupling's neighbours are the number of such pairs that an atom of its first site has, on average.", "An element's sites are numbered as they come in the structure.", "The remaining notes are on the crystal's structure and ground state.", "r²SCAN can choose the wrong magnetic order, or give one to a crystal that really has none."], "caution": "The crystal's structure or ground state is in some doubt; see the notes after the results.", "values": {"neel_temperature_K": 59, "mean_field_temperature_K": 194, "curie_weiss_temperature_K": -68, "model_keeps_the_order": false, "magnon_bandwidth_meV": null, "mean_spins_with_what_they_induce_μB": {"Ru1": 0.38, "Ru2": 1.78}, "chief_couplings": [{"pair": "Ru1–Ru1", "distance_Å": 2.95, "neighbours": 1, "spins": "opposed", "J_meV": -44.0}, {"pair": "Ru2–Ru2", "distance_Å": 5.02, "neighbours": 1, "spins": "opposed", "J_meV": -6.5}, {"pair": "Ru2–Ru2", "distance_Å": 6.61, "neighbours": 1, "spins": "opposed", "J_meV": -3.2}, {"pair": "Ru2–Ru2", "distance_Å": 6.84, "neighbours": 1, "spins": "parallel", "J_meV": -4.3}, {"pair": "Ru2–Ru2", "distance_Å": 6.84, "neighbours": 1, "spins": "parallel", "J_meV": 0.6}, {"pair": "Ru1–Ru2", "distance_Å": 5.17, "neighbours": 1, "spins": "opposed", "J_meV": -1.8}, {"pair": "Ru1–Ru2", "distance_Å": 5.36, "neighbours": 1, "spins": "opposed", "J_meV": -5.0}, {"pair": "Ru1–Ru2", "distance_Å": 5.36, "neighbours": 1, "spins": "parallel", "J_meV": 1.1}, {"pair": "Ru1–Ru2", "distance_Å": 6.28, "neighbours": 1, "spins": "opposed", "J_meV": -1.8}]}, "structure": {"cell": {"a": 6.425, "b": 9.229, "c": 9.117, "alpha": 114.58, "beta": 98.93, "gamma": 90.34}, "sites": [["Sr", "2i", 0.1004, 0.2094, 0.0905], ["Sr", "2i", 0.202, 0.4144, 0.8509], ["Sr", "2i", 0.2293, 0.0044, 0.4204], ["Sr", "2i", 0.3595, 0.5901, 0.3339], ["Sr", "2i", 0.3893, 0.8501, 0.7667], ["Ru", "2i", 0.0834, 0.3446, 0.4747], ["Ru", "2i", 0.3838, 0.778, 0.0855], ["N", "2i", 0.0468, 0.5474, 0.6546], ["N", "2i", 0.084, 0.8141, 0.5244], ["N", "2i", 0.1442, 0.6725, 0.0994], ["N", "2i", 0.2673, 0.9481, 0.0485], ["N", "2i", 0.3407, 0.2898, 0.4137], ["N", "2i", 0.4471, 0.1514, 0.7121], ["N", "2i", 0.4712, 0.3486, 0.0774]], "relaxed_in": "r²SCAN", "starting_structure": "a guess, made by putting other elements into another crystal's structure, and relaxing or resizing it with learned potentials"}, "ground_state": {"method": "r²SCAN", "program": "dft", "energy_above_hull_meV_per_atom": 0, "magnetic_order": "antiferromagnetic"}, "notes_on_the_results": {"notes": ["In this calculation it is an insulator. The moments on N3 (0.12 μB), N4 (0.13 μB), N6 (0.11 μB) and N7 (0.11 μB) count as induced, and not as spins.", "All of one atom's couplings add up to: Ru1 +60.7, Ru2 +22.4 meV. In such a sum each counts as positive where it favours this order. The model fades them out between 7 and 14 Å, and each sum is of the faded ones, though the chief couplings are given whole. In the model, parallel spins lie 37 meV per spin above this order, with the structure held.", "Cooled in UppASD, the model ends in a spiral or canted state, 0.02 meV per spin below this order. That gain is 0.1% of the cooled state's energy. In that state the Ru2–Ru2 pairs at 6.61 Å that are opposed in this order have a mean cosine of −0.80, and the Ru2–Ru2 pairs at 6.84 Å that are parallel in this order have a mean cosine of +0.48.", "In a classical Monte Carlo (UppASD) the cooled state orders at 59 K, against 194 K in mean field. That state isn't the collinear order that was calculated, but is nearly level with it and has no net moment either, so its temperatures are taken for the crystal's.", "With the same couplings, quantum spins that all had one S would have mean-field and Curie–Weiss temperatures (S + 1)/S times as large as these classical ones. But the model's moments differ in size, and if the real spins do too, no such factor holds.", "The remaining notes are on the crystal's structure and ground state.", "Without a U, the gap in r²SCAN of a compound with moments on an open d shell can be several times too narrow.", "The ground state leaves out spin–orbit coupling, which is strong on Ru, and can change or remove the moments, and with them the order and any gap."]}, "run_times": {"this_property": ["r²SCAN single point (56 atoms, 18 k-points, spin-polarised, light settings): 18 s on 16 vCPUs (AMD EPYC).", "r²SCAN single point with exchange couplings (56 atoms, 30 k-points, spin-polarised): 41 min on 32 vCPUs (Intel Xeon).", "UppASD, classical Heisenberg Monte Carlo temperature scan with the model's ground state (8 spins and 366 couplings per cell, supercells of some thousands of spins): 31 s on 16 vCPUs (AMD EPYC).", "Together these used 22 vCPU-hours."]}}